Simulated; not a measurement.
{"formula": "AgCuZnSiTe4", "space_group": "I-4", "property": "point defect", "of": {"defect": "N on Te's site"}, "method": {"name": "r²SCAN+rVV10 supercell at one k-point, searched from several starting structures in PBEsol, corrected for its size, and set against HSE06's band edges", "program": "VASP 6.6.1, with our DFT code for the band edges and the permittivity, and pydefect 0.10.1 for the correction", "known_error": "Twenty-four acceptors' levels were 0.26 eV from measured ones on average, and mostly too deep; formation energies were 0.5 eV off for Schottky and Frenkel pairs, nearly all in halides, and a like calculation of neutral oxygen vacancies was 0.8 eV off."}, "notes": ["N₂ is taken as no richer than at 1000 K and 1 bar, and all else is at 0 K.", "Only the nearest neighbours are listed, so longer bonds may be left out.", "The remaining notes are on the crystal's structure and ground state.", "The ground state's two gaps alone don't show whether spin–orbit coupling has inverted the bands.", "r²SCAN+rVV10 puts Cu's and Ag's filled d levels too high, so such a compound's gap is typically 0.6 to 1.1 eV too narrow, and can close.", "With spin–orbit coupling a gap in r²SCAN+rVV10 is usually too narrow, unless the bands are inverted, so it needn't be nearer the real one than the gap without."], "caution": "Some of these results are doubtful; see the notes after them.", "values": {"host_band_gap_eV": 0.98, "stable_charges": [0, -1], "transition_levels": [{"charges": "0/-1", "above_valence_band_eV": 0.04, "below_conduction_band_eV": 0.94, "kind": "shallow acceptor"}], "formation_energy_with_fermi_level_at_valence_band_top_eV": {"0": 3.59, "-1": 3.63}, "formation_energy_with_fermi_level_in_mid_gap_eV": 3.13, "growth_for_these_energies": {"favours_the_defect": "most", "chemical_potentials_from_elements_at_0_K_eV": {"N": -2.18, "Te": -0.01}, "in_equilibrium_with": ["the phases into which the crystal would decompose, in its place", "solid Si₂Te₃ from our own calculations", "solid SiTe₂ (structure by analogy)", "solid Si₃N₄ from the Materials Project"]}}, "structure": {"cell": {"a": 6.038, "c": 12.176}, "sites": [["Ag", "2a", 0, 0, 0], ["Cu", "2b", 0, 0, 0.5], ["Zn", "2c", 0, 0.5, 0.25], ["Si", "2d", 0, 0.5, 0.75], ["Te", "8g", 0.228, 0.2461, 0.6266]], "relaxed_in": "r²SCAN+rVV10", "starting_structure": "a calculated one from the Open Quantum Materials Database"}, "ground_state": {"method": "r²SCAN+rVV10", "program": "our DFT code", "energy_above_hull_meV_per_atom": 28, "magnetic_order": "none"}, "notes_on_the_results": {"notes": ["Charges from +1 to −1 were calculated, in a supercell of 48 atoms whose images lie 11.3 Å apart. There, at one mean-value k-point, away from Γ, VASP relaxed ten defect structures with PBEsol, and then, with r²SCAN+rVV10, the best at each charge that the defect held. A relaxation stops, often at its first step in the second functional, once it is predicted to gain under 4 meV more in the first or 8 meV in the second, and that gain is counted. One that runs out of steps may have up to 50 meV left. The size correction (after Kumagai and Oba) uses a static permittivity of 11.1 to 11.9 by axis, from our DFT code's perturbation theory with r²SCAN. That functional gives this crystal a direct gap of only 0.48 eV, so the permittivity is a rough one, from a coarse k-mesh that avoids the points of high symmetry.", "Aligned by the mean electrostatic potential, HSE06's valence-band top lies 0.36 eV below r²SCAN+rVV10's, and its conduction-band bottom 0.16 eV above r²SCAN+rVV10's, whose gap is 0.46 eV with the supercell's settings. These values leave out spin–orbit coupling, which narrows the ground state's gap by 0.17 eV. Unless it is said below, a deep level stays put while those edges move, so its depth changes by that edge's shift.", "The level (0/−1) is shallow: no deeper state of its hole was found by a search that began in PBEsol, and a hydrogen-like model with a calculated band mass of 0.4 free-electron masses binds it by roughly 0.04 eV.", "At a charge of −1, it has 1 Si at 1.70 Å, 1 Cu at 1.96 Å, 1 Zn at 1.99 Å and 1 Ag at 2.28 Å, where Te had 1 Cu at 2.55 Å, 1 Si at 2.55 Å, 1 Zn at 2.68 Å and 1 Ag at 2.72 Å, and lies 0.4 Å off the site, and one Cu atom has moved 0.9 Å towards the defect's site.", "These energies put the crystal 28 meV per atom above its competing phases of other formulas, which is within the functional's error, so it is taken as level with them, which narrows the chemical potentials' range or fixes them.", "With the Fermi level at the valence-band top, the formation energy is 4.76 eV at a charge of +1. By these runs that charge is never stable, and in a larger cell the defect may not keep it."]}, "run_times": {"this_property": ["Our DFT code, r²SCAN single point, 2 runs (8 atoms): 7 s (4×4×4 k-mesh) and 31 s (200 k-points) on 4 vCPUs (Intel Xeon).", "Our DFT code, r²SCAN single point with band energies, 3 runs (8 atoms): from 6 s (5×5×5 k-mesh, bands at 3 k-points) to 46 s (5×5×5 k-mesh, bands at 97 k-points) on 4 vCPUs, summing to 63 s.", "Our DFT code, HSE06 single point with band energies (8 atoms, 75 k-points, bands at 2 k-points): 2.1 min on 16 vCPUs (AMD EPYC).", "Our DFT code, HSE06 single point (8 atoms, 75 k-points): 58 s on 16 vCPUs (AMD EPYC).", "Our DFT code, r²SCAN DFPT permittivity and Born charges with their ground state (8 atoms, 4×4×4 k-mesh): 3.7 min on 16 vCPUs (AMD EPYC).", "Our DFT code, r²SCAN DFPT Γ-point phonons with their ground state (8 atoms, 4×4×4 k-mesh): 13 min on 16 vCPUs (AMD EPYC).", "pydefect, finite-size charge corrections, 10 runs: 2 s each on 4 vCPUs (AMD EPYC), summing to 20 s.", "Its runs, timed or not, include those on the perfect crystal, and any on an element, but not those behind its hull of competing phases."]}}